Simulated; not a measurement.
{"formula": "Y3NiSi3", "space_group": "Imm2", "property": "electric field gradients and quadrupole couplings", "method": {"name": "r²SCAN", "program": "our DFT code", "known_error": "These runs use our DFT code's usual PAW data, as the ground state did."}, "notes": ["The gradients are for atoms at rest. Vzz is the tensor's principal value of largest size. A coupling is the size of eQVzz/h, for the isotope's tabulated quadrupole moment Q (Stone, IAEA, INDC(NDS)-0833, 2021). A site's number counts its element's sites in the structure's order.", "The gradients are those of the magnetic state, whose order, uneven filling of the orbitals or slight distortion can give a site a gradient or an asymmetry that the structure's symmetry forbids. Where it makes a site's atoms differ, the largest is given. An NQR line leaves out the hyperfine field of that order, which would split it."], "caution": "Some of these results are doubtful; see the notes after them.", "values": {"sites": {"Y1": {"Vzz_1e21_V_per_m2": 2.38, "asymmetry": 0.32}, "Y2": {"Vzz_1e21_V_per_m2": -1.31, "asymmetry": 0.97}, "Y3": {"Vzz_1e21_V_per_m2": 2.84, "asymmetry": 0.29}, "Ni": {"Vzz_1e21_V_per_m2": 3.98, "asymmetry": 0.17, "Vzz_axis": "along b", "isotope": "61Ni", "quadrupole_coupling_size_MHz": 15.6, "highest_NQR_line_MHz": 7.84}, "Si1": {"Vzz_1e21_V_per_m2": -1.39, "asymmetry": 0.54}, "Si2": {"Vzz_1e21_V_per_m2": -2.14, "asymmetry": 0.64}, "Si3": {"Vzz_1e21_V_per_m2": 3.5, "asymmetry": 0.06}}}, "structure": {"cell": {"a": 3.928, "b": 4.15, "c": 17.479}, "sites": [["Y", "2a", 0, 0, 0], ["Y", "2a", 0, 0, 0.3665], ["Y", "2b", 0, 0.5, 0.6793], ["Ni", "2b", 0, 0.5, 0.1147], ["Si", "2a", 0, 0, 0.5452], ["Si", "2a", 0, 0, 0.8248], ["Si", "2b", 0, 0.5, 0.2405]], "relaxed_in": "r²SCAN", "starting_structure": "a calculated one from the Materials Project"}, "ground_state": {"method": "r²SCAN", "program": "our DFT code", "energy_above_hull_meV_per_atom": 52, "magnetic_order": "ferromagnetic", "kind_of_order_is_decided_in_this_method": false}, "notes_on_the_results": {"notes": ["By Löwdin's projections in our DFT code, Ni's d orbitals hold 8.89 electrons, and dxy + dx²−y² − (dxz + dyz)/2 − dz² is −0.08, with z along the axis of Vzz. These counts move charge from anions to cations, so they compare only between sites with like neighbours, and to about 0.03 electron. A positive imbalance makes Vzz more positive, but uneven p orbitals, which aren't counted, often outweigh it.", "The gradient at Ni is less sure than the known error says. In our repeats of gradients over 0.3 × 10²¹ V/m² that passed our other checks, our DFT code's and VASP's sizes differed by over a quarter at 17 of 48 sites of Ni, against 4% of the sites of most other elements.", "At Y1, Y2, Y3, Si1, Si2 and Si3, a coarser mesh of k-points may change the gradient by up to a quarter, or by 0.04 × 10²¹ V/m² where it is small.", "Where the asymmetry is near 1, Vzz's sign and axis say little.", "The remaining notes are on the crystal's structure and ground state.", "The crystal lies 52 meV per atom above another structure of this formula, one from our own calculations in space group C2/m.", "The magnetic order is undecided, since the lowest states are too close to rank with confidence. DFT often gives a metal weak moments that the real one lacks, so this one's may not be real."]}, "run_times": {"this_property": ["Our DFT code, r²SCAN single point with electric field gradients (7 atoms, 3,087 k-points, spin-polarised): 97 s on 16 vCPUs (Intel Xeon).", "Our DFT code, r²SCAN single point with electric field gradients on a coarser k-mesh as a check (7 atoms, 1,280 k-points, spin-polarised): 6.0 min on 4 vCPUs (Intel Xeon).", "Our DFT code, r²SCAN single point, 2 runs (7 atoms, 640 k-points, spin-polarised): 43 to 80 s each on 16 vCPUs (AMD EPYC).", "Together these used 83 vCPU-minutes."]}}